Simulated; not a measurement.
{"formula": "K4AcNp3O12", "space_group": "Im-3m", "property": "magnetic ground state among collinear orders", "method": {"name": "r²SCAN", "program": "dft", "known_error": "On compounds of Ce, Yb and the actinides in our tests, it told rightly whether a magnet has a net moment or is an antiferromagnet in 29 of 41, and gave moments to 30 of 43 that have no magnetic order."}, "notes": ["The moments are spins alone, and a site's is that within a sphere whose radius is about 0.4 of its atom's shortest bond.", "A label such as O1 counts that element's sites, in the structure's order.", "The values with spin–orbit coupling rest on a further run, with no atom moved and the spins started along c. All the others leave it out. A small change in an actinide's spin doesn't show that the coupling matters little.", "A partly filled 5f shell has several states in r²SCAN, and a calculation can end in one that is up to 0.1 eV per atom above the lowest, with another gap and another ranking of the magnetic orders.", "The moments on neptunium are the spins alone, without the orbital moment, which opposes the spin and is usually as large or larger. The real moments on neptunium, and their order, may be quite different, or they may vanish.", "r²SCAN puts the filled 5f levels of neptunium too high and the empty ones too low, so the real gap may be much wider than r²SCAN's, as it was by 1.5 to 2 eV in our tests of three dioxides.", "The ground state's band edges weren't searched for again with spin–orbit coupling, so its gap with that may be too wide. The ground state's two gaps alone don't show whether spin–orbit coupling has inverted the bands.", "With spin–orbit coupling a gap in r²SCAN is usually too narrow, unless the bands are inverted, so it needn't be nearer the real one than the gap without."], "caution": "Some of these results are doubtful; see the notes after them.", "values": {"magnetic_order": "antiferromagnetic", "kind_of_order_is_decided_in_this_method": true, "net_moment_μB_per_formula_unit": 0.0, "site_moments_μB": {"Np": [1.65, -1.65, 0.99, -0.99], "O1": [0.06, -0.06, 0.0], "O2": [0.08, -0.08, 0.05, -0.05]}, "with_spin_orbit": {"sizes_of_spin_moments_μB": {"Np": {"from": 0.97, "to": 1.27}}}, "without_it_on_the_same_k_points": {"sizes_of_spin_moments_μB": {"Np": {"from": 0.99, "to": 1.65}}}, "list_of_orders_from_another_structure_or_filling": [{"order": "spins opposed in 2/3 of the Np–Np pairs at 4.36 Å", "energy_meV_per_magnetic_atom": -33}, {"order": "parallel spins", "energy_meV_per_magnetic_atom": 0}, {"order": "the ground state's order (spins opposed in 1/3 of the Np–Np pairs at 4.36 Å)", "energy_meV_per_magnetic_atom": 0.1}, {"order": "spins opposed in all of the Np–Np pairs at 4.36 Å", "energy_meV_per_magnetic_atom": 24}]}, "structure": {"cell": {"a": 8.729}, "sites": [["K", "8c", 0.25, 0.25, 0.25], ["Ac", "2a", 0, 0, 0], ["Np", "6b", 0, 0.5, 0.5], ["O", "12d", 0.25, 0, 0.5], ["O", "12e", 0.276, 0, 0]], "relaxed_in": "r²SCAN", "starting_structure": "a calculated one from the Alexandria database"}, "ground_state": {"method": "r²SCAN", "program": "dft", "energy_above_hull_meV_per_atom": 44}, "notes_on_the_results": {"notes": ["By their coarse meshes of k-points, the list's energies can be several meV off.", "Spins are opposed in 1/3 of the Np–Np pairs at 4.36 Å and in 2/3 at 6.17 Å. The spins form alternating (100) layers, 4.4 Å apart. The pairs that O bridges at over 140° are Np–O–Np at 4.36 Å (180°), 1/3 opposed.", "This is the lowest state found from 13 collinear starts. The list's distances and energies, per Np, are from rougher runs with fewer k-points, on the structure to which parallel spins first relaxed. With the two compared states relaxed and with the full k-points, this state lies 2.5 meV per Np below parallel spins. The order that is lowest in the list ends 4.8 meV per Np above this one. The list leaves out the state without moments, which lies at +531.", "Parallel spins gain 53 meV per Np on leaving the crystal's symmetry, under which the electrons share a degenerate level's orbitals equally. That comes from filling some of those orbitals rather than others, together with the distortion, and mostly from the filling if the atoms hardly move. The comparison of the orders allows for it.", "Spin–orbit coupling, which the search of orders leaves out, splits an f shell's levels by itself, so the real crystal may gain nothing by distorting.", "In its magnetic order, a distortion shifts atoms by up to 0.08 Å, which is averaged out in the structure that is given. Before that averaging, 2/3 of Np has 6 O (2 at 1.96, 2 at 2.10 and 2 at 2.18 Å) and 1/3 has 6 O (2 at 1.95 and 4 at 2.26 Å).", "The list is from before parallel spins gained 53 meV per Np, so its differences hold much of that gain, and aren't couplings of the spins."]}}